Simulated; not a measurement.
{"series": "Selective deposition: a layer of SiH₃(nBu) [butylsilane] on each surface", "what_changes": "the surface", "about": "These values are gathered from the members' own records, and the series may have further members that aren't given here. A pair of members is compared in the methods that have both. The methods disagree on it if two put it in opposite orders, each by more than any stated margin, and it's otherwise too close to tell if one is within that margin. Signs are counted likewise. A percentage is null where the mean size is within the margin. Agreement between methods doesn't show that they're right.", "quantities": [{"quantity": "the energy of adding the first molecule, in eV", "methods_and_checks": [{"for": ["amorphous Al₂O₃ with 7.2 OH per nm²", "amorphous HfO₂ with 6.7 OH per nm²"], "about": "Plane-wave PAW DFT on slabs in the DFT code, with no zero-point terms. Learned potentials proposed the packings, r²SCAN+rVV10 relaxed them, and any other method is a single point on those. Each energy is that of its own equation, and the full layer is by our own criterion. A lower packing may exist. This method's transition states missed our check against measurements: r²SCAN+rVV10 put 18 of 19, mostly of small molecules on silicon and metals, lower against the gas than experiments do, and was off by 0.38 eV on average (76% of their mean size, or 3.7 decades in a rate at 250 °C), and rev-vdW-DF2 by 0.30 eV (59%). A second check judged r²SCAN+rVV10's mean errors by pass marks that we fixed beforehand. Its measurements are mostly of small molecules, and its desorptions mostly of weakly bound ones, near 200 K. The 55 free-energy barriers to desorption from metals were 22% off, mostly too high, which passes, but is no better than guessing one value for all (rev-vdW-DF2 was 30% off, mostly too low, and misses). Without Au and Ag r²SCAN+rVV10's error is 32%, which would miss. The 31 on bare oxides and graphite were 18% off, which passes (rev-vdW-DF2 was 29% off, and misses). The 20 prefactors of desorption were 1.5 decades off, mostly too high, which only just passes, but is no better than guessing one value for all. The 16 free-energy barriers to a first reaction on metals were 26% off, mostly too low, which misses (rev-vdW-DF2 was 26% off, mostly too low, and misses). The 14 free-energy barriers to a layer's decomposition on metals were 51% off, mostly too high, which misses, and is no better than guessing one value for all (rev-vdW-DF2 was 50% off, and misses). The worst was four times too high, in a perfect layer that left its fragments no free site, and 3 more layers gave no value. The 10 chances that a precursor reacts at a collision were 4.2 decades off, too high in 8, which misses, and is no better than guessing one value for all (rev-vdW-DF2 was 4.0 decades off, too high in 8, and misses). About half of those references are our estimates from the dose that saturates a face, whereas the calculation is for its best site. The 12 chances that H₂ or CH₄ reacts at a collision with a metal were 1.6 decades off, too high in 12, which passes (rev-vdW-DF2 was 1.0 decades off, too high in 10, and passes). The 43 full layers' densities were 27% off, which misses. On metals the outcome was right for 42 of 43 molecules that react on heating, and 18 of 27 that leave whole, which misses. Another 5 of its slowest cases hadn't ended. No rate was checked for a precursor of Mo, Ru or Hf, on a native oxide, or for any precursor on a layer. These are calculated steps on ideal slabs, and no forecast of whether or where a film grows, even where the methods agree. A rule that we built on such steps called 22 of 50 published cases of selective deposition rightly (44%), where always saying “no selectivity” gets 25."}, {"for": ["bare Cu(111)", "bare Ru(0001)", "bare TiN(100)", "bare W(110)"], "about": "Plane-wave PAW DFT on slabs in the DFT code, with no zero-point terms. Learned potentials proposed the packings, r²SCAN+rVV10 relaxed them, and any other method is a single point on those. Each energy is that of its own equation, and the full layer is by our own criterion. A lower packing may exist. This method's transition states missed our check against measurements: r²SCAN+rVV10 put 18 of 19, mostly of small molecules on silicon and metals, lower against the gas than experiments do, and was off by 0.38 eV on average (76% of their mean size, or 3.7 decades in a rate at 250 °C), and rev-vdW-DF2 by 0.30 eV (59%). A second check judged r²SCAN+rVV10's mean errors by pass marks that we fixed beforehand. Its measurements are mostly of small molecules, and its desorptions mostly of weakly bound ones, near 200 K. The 55 free-energy barriers to desorption from metals were 22% off, mostly too high, which passes, but is no better than guessing one value for all (rev-vdW-DF2 was 30% off, mostly too low, and misses). Without Au and Ag r²SCAN+rVV10's error is 32%, which would miss. The 31 on bare oxides and graphite were 18% off, which passes (rev-vdW-DF2 was 29% off, and misses). The 20 prefactors of desorption were 1.5 decades off, mostly too high, which only just passes, but is no better than guessing one value for all. The 16 free-energy barriers to a first reaction on metals were 26% off, mostly too low, which misses (rev-vdW-DF2 was 26% off, mostly too low, and misses). The 14 free-energy barriers to a layer's decomposition on metals were 51% off, mostly too high, which misses, and is no better than guessing one value for all (rev-vdW-DF2 was 50% off, and misses). The worst was four times too high, in a perfect layer that left its fragments no free site, and 3 more layers gave no value. The 10 chances that a precursor reacts at a collision were 4.2 decades off, too high in 8, which misses, and is no better than guessing one value for all (rev-vdW-DF2 was 4.0 decades off, too high in 8, and misses). About half of those references are our estimates from the dose that saturates a face, whereas the calculation is for its best site. The 12 chances that H₂ or CH₄ reacts at a collision with a metal were 1.6 decades off, too high in 12, which passes (rev-vdW-DF2 was 1.0 decades off, too high in 10, and passes). The 43 full layers' densities were 27% off, which misses. On metals the outcome was right for 42 of 43 molecules that react on heating, and 18 of 27 that leave whole, which misses. Another 5 of its slowest cases hadn't ended. No rate was checked for a precursor of Mo, Ru or Hf, on a native oxide, or for any precursor on a layer. The agreement is also counted without RPBE, for lack of a dispersion term. These are calculated steps on ideal slabs, and no forecast of whether or where a film grows, even where the methods agree. A rule that we built on such steps called 22 of 50 published cases of selective deposition rightly (44%), where always saying “no selectivity” gets 25."}], "members": [{"member": "amorphous Al₂O₃ with 7.2 OH per nm²", "note": "SiH₃(nBu) + H* → SiC₄H₁₁* + H₂, up to 2.7 per nm². Its own record lists a doubt.", "r²SCAN+rVV10": -1.57, "rev-vdW-DF2": -1.42, "optB88-vdW": -1.66, "HSE06-D3(BJ)": -1.56, "ωB97M-V": -1.6}, {"member": "amorphous HfO₂ with 6.7 OH per nm²", "note": "SiH₃(nBu) + H* → SiC₄H₁₁* + H₂, up to 4.2 per nm². Its own record lists a doubt.", "r²SCAN+rVV10": -1.6, "rev-vdW-DF2": -1.43, "optB88-vdW": -1.68, "HSE06-D3(BJ)": -1.64, "ωB97M-V": -1.64}, {"member": "bare Cu(111)", "note": "SiH₃(nBu) → SiC₄H₁₁* + ½ H₂ (scission of its Si–H bond), up to 6.1 per nm². Its own record lists a doubt.", "r²SCAN+rVV10": -1.2, "rev-vdW-DF2": -0.78, "optB88-vdW": -0.72, "RPBE": 0.37}, {"member": "bare Ru(0001)", "note": "SiH₃(nBu) → SiC₄H₁₀* + H₂ (scission of its Si–H bond), up to 6.3 per nm².", "r²SCAN+rVV10": -2.83, "rev-vdW-DF2": -2.51, "optB88-vdW": -2.39, "RPBE": -1.44}, {"member": "bare TiN(100)", "note": "SiH₃(nBu) → SiC₄H₁₁* + ½ H₂ (scission of its Si–H bond), up to 5.6 per nm². Its own record lists a doubt.", "r²SCAN+rVV10": -0.76, "rev-vdW-DF2": -0.56, "optB88-vdW": -0.68, "RPBE": 0.51}, {"member": "bare W(110)", "note": "SiH₃(nBu) → SiC₄H₁₁* + ½ H₂ (scission of its Si–H bond), up to 4.7 per nm². Its own record lists a doubt.", "r²SCAN+rVV10": -2.89, "rev-vdW-DF2": -2.52, "optB88-vdW": -2.39, "RPBE": -1.5}], "agreement": {"margin": 0.03, "all methods but RPBE": {"on_each_member's_sign": {"agree": 6, "disagree": 0}, "on_each_pair's_order": {"agree": 13, "disagree": 0, "too_close_to_tell": 2}}, "all methods": {"on_each_member's_sign": {"agree": 4, "disagree": 2}, "on_each_pair's_order": {"agree": 13, "disagree": 0, "too_close_to_tell": 2}}, "rev-vdW-DF2 against r²SCAN+rVV10": {"on_each_member's_sign": {"agree": 6, "disagree": 0}, "on_each_pair's_order": {"agree": 13, "disagree": 0, "too_close_to_tell": 2}, "mean_difference": 0.272, "mean_absolute_difference_as_percent_of_the_mean_size": 15.0, "mean_absolute_difference_in_changes_between_members_as_percent_of_their_mean_size": 13.3}, "optB88-vdW against r²SCAN+rVV10": {"on_each_member's_sign": {"agree": 6, "disagree": 0}, "on_each_pair's_order": {"agree": 13, "disagree": 0, "too_close_to_tell": 2}, "mean_difference": 0.222, "mean_absolute_difference_as_percent_of_the_mean_size": 15.4, "mean_absolute_difference_in_changes_between_members_as_percent_of_their_mean_size": 32.0}, "HSE06-D3(BJ) against r²SCAN+rVV10": {"on_each_member's_sign": {"agree": 2, "disagree": 0}, "on_each_pair's_order": {"agree": 0, "disagree": 0, "too_close_to_tell": 1}, "mean_difference": -0.015, "mean_absolute_difference_as_percent_of_the_mean_size": 1.6, "mean_absolute_difference_in_changes_between_members_as_percent_of_their_mean_size": 166.7}, "ωB97M-V against r²SCAN+rVV10": {"on_each_member's_sign": {"agree": 2, "disagree": 0}, "on_each_pair's_order": {"agree": 0, "disagree": 0, "too_close_to_tell": 1}, "mean_difference": -0.035, "mean_absolute_difference_as_percent_of_the_mean_size": 2.2, "mean_absolute_difference_in_changes_between_members_as_percent_of_their_mean_size": 33.3}, "RPBE against r²SCAN+rVV10": {"on_each_member's_sign": {"agree": 2, "disagree": 2}, "on_each_pair's_order": {"agree": 6, "disagree": 0}, "mean_difference": 1.41, "mean_absolute_difference_as_percent_of_the_mean_size": 73.2, "mean_absolute_difference_in_changes_between_members_as_percent_of_their_mean_size": 11.2}}}, {"quantity": "the mean energy of adding a molecule, up to the full layer, in eV", "methods_and_checks": [{"for": ["amorphous Al₂O₃ with 7.2 OH per nm²", "amorphous HfO₂ with 6.7 OH per nm²"], "about": "Plane-wave PAW DFT on slabs in the DFT code, with no zero-point terms. Learned potentials proposed the packings, r²SCAN+rVV10 relaxed them, and any other method is a single point on those. Each energy is that of its own equation, and the full layer is by our own criterion. A lower packing may exist. This method's transition states missed our check against measurements: r²SCAN+rVV10 put 18 of 19, mostly of small molecules on silicon and metals, lower against the gas than experiments do, and was off by 0.38 eV on average (76% of their mean size, or 3.7 decades in a rate at 250 °C), and rev-vdW-DF2 by 0.30 eV (59%). A second check judged r²SCAN+rVV10's mean errors by pass marks that we fixed beforehand. Its measurements are mostly of small molecules, and its desorptions mostly of weakly bound ones, near 200 K. The 55 free-energy barriers to desorption from metals were 22% off, mostly too high, which passes, but is no better than guessing one value for all (rev-vdW-DF2 was 30% off, mostly too low, and misses). Without Au and Ag r²SCAN+rVV10's error is 32%, which would miss. The 31 on bare oxides and graphite were 18% off, which passes (rev-vdW-DF2 was 29% off, and misses). The 20 prefactors of desorption were 1.5 decades off, mostly too high, which only just passes, but is no better than guessing one value for all. The 16 free-energy barriers to a first reaction on metals were 26% off, mostly too low, which misses (rev-vdW-DF2 was 26% off, mostly too low, and misses). The 14 free-energy barriers to a layer's decomposition on metals were 51% off, mostly too high, which misses, and is no better than guessing one value for all (rev-vdW-DF2 was 50% off, and misses). The worst was four times too high, in a perfect layer that left its fragments no free site, and 3 more layers gave no value. The 10 chances that a precursor reacts at a collision were 4.2 decades off, too high in 8, which misses, and is no better than guessing one value for all (rev-vdW-DF2 was 4.0 decades off, too high in 8, and misses). About half of those references are our estimates from the dose that saturates a face, whereas the calculation is for its best site. The 12 chances that H₂ or CH₄ reacts at a collision with a metal were 1.6 decades off, too high in 12, which passes (rev-vdW-DF2 was 1.0 decades off, too high in 10, and passes). The 43 full layers' densities were 27% off, which misses. On metals the outcome was right for 42 of 43 molecules that react on heating, and 18 of 27 that leave whole, which misses. Another 5 of its slowest cases hadn't ended. No rate was checked for a precursor of Mo, Ru or Hf, on a native oxide, or for any precursor on a layer. These are calculated steps on ideal slabs, and no forecast of whether or where a film grows, even where the methods agree. A rule that we built on such steps called 22 of 50 published cases of selective deposition rightly (44%), where always saying “no selectivity” gets 25."}, {"for": ["bare Cu(111)", "bare Ru(0001)", "bare TiN(100)", "bare W(110)"], "about": "Plane-wave PAW DFT on slabs in the DFT code, with no zero-point terms. Learned potentials proposed the packings, r²SCAN+rVV10 relaxed them, and any other method is a single point on those. Each energy is that of its own equation, and the full layer is by our own criterion. A lower packing may exist. This method's transition states missed our check against measurements: r²SCAN+rVV10 put 18 of 19, mostly of small molecules on silicon and metals, lower against the gas than experiments do, and was off by 0.38 eV on average (76% of their mean size, or 3.7 decades in a rate at 250 °C), and rev-vdW-DF2 by 0.30 eV (59%). A second check judged r²SCAN+rVV10's mean errors by pass marks that we fixed beforehand. Its measurements are mostly of small molecules, and its desorptions mostly of weakly bound ones, near 200 K. The 55 free-energy barriers to desorption from metals were 22% off, mostly too high, which passes, but is no better than guessing one value for all (rev-vdW-DF2 was 30% off, mostly too low, and misses). Without Au and Ag r²SCAN+rVV10's error is 32%, which would miss. The 31 on bare oxides and graphite were 18% off, which passes (rev-vdW-DF2 was 29% off, and misses). The 20 prefactors of desorption were 1.5 decades off, mostly too high, which only just passes, but is no better than guessing one value for all. The 16 free-energy barriers to a first reaction on metals were 26% off, mostly too low, which misses (rev-vdW-DF2 was 26% off, mostly too low, and misses). The 14 free-energy barriers to a layer's decomposition on metals were 51% off, mostly too high, which misses, and is no better than guessing one value for all (rev-vdW-DF2 was 50% off, and misses). The worst was four times too high, in a perfect layer that left its fragments no free site, and 3 more layers gave no value. The 10 chances that a precursor reacts at a collision were 4.2 decades off, too high in 8, which misses, and is no better than guessing one value for all (rev-vdW-DF2 was 4.0 decades off, too high in 8, and misses). About half of those references are our estimates from the dose that saturates a face, whereas the calculation is for its best site. The 12 chances that H₂ or CH₄ reacts at a collision with a metal were 1.6 decades off, too high in 12, which passes (rev-vdW-DF2 was 1.0 decades off, too high in 10, and passes). The 43 full layers' densities were 27% off, which misses. On metals the outcome was right for 42 of 43 molecules that react on heating, and 18 of 27 that leave whole, which misses. Another 5 of its slowest cases hadn't ended. No rate was checked for a precursor of Mo, Ru or Hf, on a native oxide, or for any precursor on a layer. The agreement is also counted without RPBE, for lack of a dispersion term. These are calculated steps on ideal slabs, and no forecast of whether or where a film grows, even where the methods agree. A rule that we built on such steps called 22 of 50 published cases of selective deposition rightly (44%), where always saying “no selectivity” gets 25."}], "members": [{"member": "amorphous Al₂O₃ with 7.2 OH per nm²", "note": "SiH₃(nBu) + H* → SiC₄H₁₁* + H₂, up to 2.7 per nm². Its own record lists a doubt.", "r²SCAN+rVV10": -1.44, "rev-vdW-DF2": -1.34, "optB88-vdW": -1.59, "HSE06-D3(BJ)": -1.45, "ωB97M-V": -1.48}, {"member": "amorphous HfO₂ with 6.7 OH per nm²", "note": "SiH₃(nBu) + H* → SiC₄H₁₁* + H₂, up to 4.2 per nm². Its own record lists a doubt.", "r²SCAN+rVV10": -1.3, "rev-vdW-DF2": -1.21, "optB88-vdW": -1.46, "HSE06-D3(BJ)": -1.35, "ωB97M-V": -1.36}, {"member": "bare Cu(111)", "note": "SiH₃(nBu) → SiC₄H₁₁* + ½ H₂ (scission of its Si–H bond), up to 6.1 per nm². Its own record lists a doubt.", "r²SCAN+rVV10": -1.1, "rev-vdW-DF2": -0.8, "optB88-vdW": -0.84, "RPBE": 0.64}, {"member": "bare Ru(0001)", "note": "SiH₃(nBu) → SiC₄H₁₀* + H₂ (scission of its Si–H bond), up to 6.3 per nm².", "r²SCAN+rVV10": -2.42, "rev-vdW-DF2": -2.13, "optB88-vdW": -2.07, "RPBE": -0.58}, {"member": "bare TiN(100)", "note": "SiH₃(nBu) → SiC₄H₁₁* + ½ H₂ (scission of its Si–H bond), up to 5.6 per nm². Its own record lists a doubt.", "r²SCAN+rVV10": -0.53, "rev-vdW-DF2": -0.42, "optB88-vdW": -0.61}, {"member": "bare W(110)", "note": "SiH₃(nBu) → SiC₄H₁₁* + ½ H₂ (scission of its Si–H bond), up to 4.7 per nm². Its own record lists a doubt.", "r²SCAN+rVV10": -2.98, "rev-vdW-DF2": -2.62, "optB88-vdW": -2.54, "RPBE": -1.41}], "agreement": {"margin": 0.03, "all methods but RPBE": {"on_each_member's_sign": {"agree": 6, "disagree": 0}, "on_each_pair's_order": {"agree": 15, "disagree": 0}}, "all methods": {"on_each_member's_sign": {"agree": 5, "disagree": 1}, "on_each_pair's_order": {"agree": 15, "disagree": 0}}, "rev-vdW-DF2 against r²SCAN+rVV10": {"on_each_member's_sign": {"agree": 6, "disagree": 0}, "on_each_pair's_order": {"agree": 15, "disagree": 0}, "mean_difference": 0.208, "mean_absolute_difference_as_percent_of_the_mean_size": 12.8, "mean_absolute_difference_in_changes_between_members_as_percent_of_their_mean_size": 13.0}, "optB88-vdW against r²SCAN+rVV10": {"on_each_member's_sign": {"agree": 6, "disagree": 0}, "on_each_pair's_order": {"agree": 15, "disagree": 0}, "mean_difference": 0.11, "mean_absolute_difference_as_percent_of_the_mean_size": 14.7, "mean_absolute_difference_in_changes_between_members_as_percent_of_their_mean_size": 29.6}, "HSE06-D3(BJ) against r²SCAN+rVV10": {"on_each_member's_sign": {"agree": 2, "disagree": 0}, "on_each_pair's_order": {"agree": 1, "disagree": 0}, "mean_difference": -0.03, "mean_absolute_difference_as_percent_of_the_mean_size": 2.2, "mean_absolute_difference_in_changes_between_members_as_percent_of_their_mean_size": 28.6}, "ωB97M-V against r²SCAN+rVV10": {"on_each_member's_sign": {"agree": 2, "disagree": 0}, "on_each_pair's_order": {"agree": 1, "disagree": 0}, "mean_difference": -0.05, "mean_absolute_difference_as_percent_of_the_mean_size": 3.6, "mean_absolute_difference_in_changes_between_members_as_percent_of_their_mean_size": 14.3}, "RPBE against r²SCAN+rVV10": {"on_each_member's_sign": {"agree": 2, "disagree": 1}, "on_each_pair's_order": {"agree": 3, "disagree": 0}, "mean_difference": 1.72, "mean_absolute_difference_as_percent_of_the_mean_size": 79.2, "mean_absolute_difference_in_changes_between_members_as_percent_of_their_mean_size": 14.4}}}]}